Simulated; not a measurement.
{"formula": "K(IF5)2(HF2)", "space_group": "I4/mcm", "property": "Bader charges", "method": {"name": "r²SCAN, with Bader's analysis of the density", "program": "our DFT code", "known_error": "In our tests on over 100 crystals, our DFT code's and VASP's mean charges of an element differed by 0.01 e in the median, and by about 0.3 e at most, in perchlorates, where our DFT code's match a calculation with all the electrons."}, "notes": ["Sites are numbered by element in the order of the structure's list, and are given only where an element's atoms differ by 0.05 e or more.", "A Bader charge is not an oxidation state: in a salt it's usually smaller, and in an alloy it also counts how the atoms share the space.", "Our own script averages the atoms' charges, and gives any maximum of the density on a bond between two like atoms of a non-metal or metalloid to those atoms.", "The values leave out spin–orbit coupling.", "The remaining notes are on the crystal's structure and ground state.", "The gap of a halide in r²SCAN is typically 25 to 35% too narrow, by our tests.", "With spin–orbit coupling a gap in r²SCAN is usually too narrow, so it needn't be nearer the real one than the gap without."], "structure": {"cell": {"a": 9.812, "c": 10.586}, "sites": [["K", "4a", 0, 0, 0.25], ["H", "4b", 0, 0.5, 0.25], ["I", "8h", 0.157, 0.657, 0], ["F", "8g", 0, 0.5, 0.1422], ["F", "8h", 0.2907, 0.7907, 0], ["F", "32m", 0.0834, 0.2215, 0.3749]], "relaxed_in": "r²SCAN", "starting_structure": "a measured one from the Crystallography Open Database"}, "values": {"mean_charges_e": {"K": 0.93, "H": 0.74, "I": 3.22, "F": -0.68}, "charges_of_unlike_sites_e": {"F1": -0.77, "F2": -0.63, "F3": -0.66}, "mean_basin_volumes_Å3": {"K": 18.7, "H": 0.9, "I": 12.5, "F": 16.3}}, "ground_state": {"method": "r²SCAN", "program": "our DFT code", "energy_above_hull_meV_per_atom": 0, "magnetic_order": "none"}, "notes_on_the_results": {"notes": ["The basins leave out 6% of the cell, where the density is under 0.001 electrons per bohr³."]}, "run_times": {"this_property": ["Our DFT code, r²SCAN single point with Bader charges (32 atoms, 72 k-points): 33 s on 4 vCPUs (AMD EPYC)."]}}